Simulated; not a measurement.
{"formula": "YbHgSn", "space_group": "P6_3mc", "property": "relaxed structure and formation energy", "method": {"name": "r²SCAN", "program": "our DFT code", "known_error": "On alloys and other crystals with few anions or none in our tests, it missed measured formation enthalpies by 0.05 eV per atom and volumes by 1.5% on average."}, "notes": ["A learned potential took the relaxation's first steps, and DFT finished it. No distortion of lower symmetry was looked for, except any that an order of spins or orbitals brings, so the crystal may be unstable against one.", "The values with spin–orbit coupling rest on a further run, with no atom moved. All the others leave it out. In our tests on six compounds, our DFT code and VASP differed by 0.01 eV per atom on average in the coupling's effect on the formation energy.", "The hull is built from a list of measured and predicted phases of these elements, in the same method. Most of those were relaxed by a learned potential and then loosely by DFT, which in a few left the potential's cell as it was.", "The states at the Fermi level are averaged over about 0.1 eV.", "r²SCAN binds trivalent Yb too weakly, by about 0.6 eV for each Yb atom beyond its usual error, and divalent YbCl₂ by 0.4, in our tests against measurement. It also puts Yb's filled 4f levels too high, which narrows the gap of a compound of divalent Yb or closes it. r²SCAN puts grey tin, the reference for Sn, about 0.1 eV per atom too far below white tin, the metal (against the real difference in Mehl et al., arXiv:2010.07168). So a metal's formation energy can be about 0.1 eV too high for each Sn atom, as our fit to measured intermetallics also finds, with a wide scatter. That changes its energy above the hull only where elemental Sn is a competing phase."], "caution": "Some of these results are doubtful; see the notes after them.", "values": {"formation_energy_eV_per_atom": -0.58, "energy_above_hull_meV_per_atom": 0, "cohesive_energy_eV_per_atom": 2.5, "band_gap_eV": 0.0, "states_at_fermi_level_per_eV_per_atom": 0.23, "unenhanced_sommerfeld_coefficient_mJ_per_K2_per_mol_of_atoms": 0.54, "density_g_per_cm3": 10.6, "volume_Å3_per_atom": 25.71, "magnetic_order": "none", "formation_energy_with_spin_orbit_eV_per_atom": -0.607, "band_gap_with_spin_orbit_eV": 0.0, "states_at_fermi_level_with_spin_orbit_per_eV_per_atom": 0.44, "dimensions_of_bonding": 3, "is_polar": true, "nearest_neighbours_Å": {"Hg–Sn": 2.89, "Yb–Hg": 3.12}, "neighbours": {"Yb": "6 Hg (3 at 3.12 and 3 at 3.69 Å), 6 Sn (3 at 3.25 and 3 at 3.53 Å) and 2 Yb at 3.82 Å", "Hg": "4 Sn (3 at 2.89 and 1 at 3.07 Å) and 6 Yb (3 at 3.12 and 3 at 3.69 Å)", "Sn": "4 Hg (3 at 2.89 and 1 at 3.07 Å) and 6 Yb (3 at 3.25 and 3 at 3.53 Å)"}, "lowest_mixture_of_other_formulas": [{"formula": "Yb3Sn5", "space_group": "Cmcm", "share_of_atoms": 0.5, "formation_energy_eV_per_atom": -0.589, "structure_is_from": "the Materials Project"}, {"formula": "YbHg3", "space_group": "P6_3/mmc", "share_of_atoms": 0.417, "formation_energy_eV_per_atom": -0.44, "structure_is_from": "the Materials Project"}, {"formula": "Yb2HgSn", "space_group": "Fm-3m", "share_of_atoms": 0.083, "formation_energy_eV_per_atom": -0.747, "structure_is_from": "the Materials Project"}], "energy_above_that_mixture_meV_per_atom": -41}, "structure": {"cell": {"a": 4.826, "c": 7.649}, "sites": [["Yb", "2a", 0, 0, 0], ["Hg", "2b", "1/3", "2/3", 0.1843], ["Sn", "2b", "1/3", "2/3", 0.7825]], "relaxed_in": "r²SCAN", "before_relaxation": {"source": "a calculated one from the Materials Project", "space_group": "P6_3mc", "cell": {"a": 4.873, "c": 7.707}, "sites": [["Yb", "2a", 0, 0, 0], ["Hg", "2b", "1/3", "2/3", 0.1884], ["Sn", "2b", "1/3", "2/3", 0.7876]]}}, "notes_on_the_results": {"notes": ["The formation energy is relative to fcc Yb, solid Hg and grey Sn.", "Learned potentials relaxed some other structures of this formula and put them higher, and DFT didn't calculate them, so one may still be lower. The nearest are in space groups P-62m and P6_3/mmc, and are estimated to lie about 55 and 70 meV per atom higher.", "The relaxed crystal is itself among the listed phases, one from the Materials Project, and the Materials Project or the COD lists a sample in its space group.", "No lower state came from starting with parallel spins.", "Its electrons could fill whole bands, but these overlap the next by at least 0.80 eV."]}, "run_times": {"relaxation_and_ground_state": ["Our DFT code, r²SCAN single point, 5 runs (6 atoms): from 13 s (320 k-points, light settings) to 58 s (320 k-points, spin-polarised, light settings) on 4 vCPUs (AMD EPYC), summing to 2.6 min.", "Our DFT code, r²SCAN relaxation (6 atoms, 320 k-points, 5 steps): 56 s on 4 vCPUs (AMD EPYC).", "Our DFT code, r²SCAN single point with band energies (6 atoms, 320 k-points, bands at 138 k-points): 41 s on 4 vCPUs (AMD EPYC).", "Our DFT code, r²SCAN single point with density of states (6 atoms, 144 k-points, 1,152-point k-mesh for the density of states): 24 s on 4 vCPUs (AMD EPYC).", "Our DFT code, r²SCAN+SOC single point with density of states (6 atoms, 144 k-points, 1,152-point k-mesh for the density of states): 53 s on 16 vCPUs (AMD EPYC).", "Together these used 33 vCPU-minutes."]}}